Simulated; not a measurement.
{"formula": "CoTi3Te6", "space_group": "R-3", "property": "orbital make-up of the electronic states", "method": {"name": "r²SCAN, with Löwdin's projections of the states", "program": "our DFT code", "known_error": "In our tests on 61 crystals, our DFT code and VASP agreed within 0.05 eV on a centre and 1 point on a share nine times in ten, but another choice of orbitals often changes a share by 10 to 60% of itself, and typically moves a centre by 0.1 eV, or by 0.3 for an early metal's d and 0.7 for a metal's p."}, "notes": ["Our DFT code projects the states on free atoms' orbitals, made orthogonal by Löwdin's method, and our own script averages over energy, so counts and shares are approximate.", "A shell's centre is the mean energy of the middle 80% of its filled states, over all its element's atoms, and its marks are the means around their 10% and 90% points. Its count includes its share of the bonds, so a formally empty shell has one too.", "Energies are from the Fermi level, and states are counted down to −12 eV, or −17 for Ti 3d, Te 5s and Te 5p. A shell may have gaps between its marks, so its centre is a mean and needn't be a level. Weight in a distant band can pull a mark far out, and the centre too.", "Densities of states are of both spins, and are converged to about 5%, except beside narrow peaks and in dips. Those at the Fermi level are averaged over about 0.1 eV, so beside a steep edge they take in its tail.", "The rest of the states lies in shells that aren't named, such as most elements' outer s, or in no orbital, as between the atoms. Most metals' empty p shells aren't projected on, so their neighbours' counts and shares take in part of that weight.", "These states are calculated without spin–orbit coupling, which would split Te 5p.", "The remaining notes are on the crystal's structure and ground state.", "r²SCAN can give a metal moments that are too large, or that the real one lacks, and can choose the wrong order.", "r²SCAN puts the magnetic metals Cr, Fe and Co too low in energy beside many of their compounds, so this crystal's energy above the hull may be too high."], "caution": "The crystal's structure or ground state is in some doubt; see the notes after the results.", "values": {"filled_shells": {"Co 3d": {"electrons_per_atom": 7.8, "centre_eV": -2.09, "lower_mark_eV": -4.1, "upper_mark_eV": -0.8}, "Ti 3d": {"electrons_per_atom": 2.8, "centre_eV": -2.35, "lower_mark_eV": -5.8, "upper_mark_eV": -0.4}, "Te 5s": {"electrons_per_atom": 1.8, "centre_eV": -11.62, "lower_mark_eV": -12.5, "upper_mark_eV": -9.1}, "Te 5p": {"electrons_per_atom": 4.4, "centre_eV": -3.29, "lower_mark_eV": -5.2, "upper_mark_eV": -1.4}}, "states_at_the_fermi_level_per_eV_per_atom": 0.49, "mean_states_per_eV_per_atom_in_ranges_from_the_fermi_level": {"−1.5 to 0 eV": 0.56, "−0.3 to 0 eV": 0.37, "0 to 0.3 eV": 0.63, "0 to 1.5 eV": 1.11}, "shares_at_the_fermi_level_percent": {"Ti 3d": 72, "Te 5p": 17, "Co 3d": 6, "Te 5s": 1, "the rest": 4}, "states_at_the_fermi_level_per_eV_per_atom_of_its_element": {"Co 3d": 0.32, "Ti 3d": 1.19, "Te 5s": 0.011, "Te 5p": 0.14}}, "structure": {"cell": {"a": 6.688, "c": 19.173}, "sites": [["Co", "3a", 0, 0, 0], ["Ti", "3b", 0, 0, 0.5], ["Ti", "6c", 0, 0, 0.164], ["Te", "18f", 0.0046, 0.3343, 0.413]], "relaxed_in": "r²SCAN", "starting_structure": "a guess, made by putting other elements into a known structure and scaling its cell"}, "ground_state": {"method": "r²SCAN", "program": "our DFT code", "energy_above_hull_meV_per_atom": 51, "magnetic_order": "ferrimagnetic"}, "notes_on_the_results": {"notes": ["Within 1.5 eV of the Fermi level the density of states, per eV and atom and averaged over about 0.1 eV, is highest (1.54) at +0.70 eV. Within 1.5 eV of the Fermi level it is lowest (0.33) at −0.30 eV.", "The remaining notes are on the crystal's structure and ground state.", "In its magnetic order, a distortion shifts atoms by up to 0.03 Å, which is averaged out in the structure that is given."]}, "run_times": {"this_property": ["Our DFT code, r²SCAN single point with density of states (20 atoms, 144 k-points, 726-point k-mesh for the density of states, spin-polarised): 9.6 min on 16 vCPUs (AMD EPYC)."]}}